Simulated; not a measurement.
{"formula": "Ba2NdIrO6", "space_group": "Fm-3m", "property": "Bader charges", "method": {"name": "r²SCAN, with Bader's analysis of the density", "program": "our DFT code", "known_error": "In our tests on ten compounds of lanthanides with 4f in the core, our DFT code's charge on the lanthanide was 0.03 to 0.08 e higher than VASP's, and no other element's differed by more."}, "notes": ["A Bader charge is not an oxidation state: in a salt it's usually smaller, and in an alloy it also counts how the atoms share the space.", "Our own script averages the atoms' charges, and gives any maximum of the density on a bond between two like atoms of a non-metal or metalloid to those atoms.", "Electrons between the atoms, as in an electride, count as an atom's unless the density has a maximum there.", "The values leave out spin–orbit coupling.", "The remaining notes are on the crystal's structure and ground state.", "Nd is calculated as trivalent, with its 4f electrons held in the core, so their moment and levels are left out. Its PAW file is pslibrary's, regenerated with an added f projector that was set by agreement with VASP.", "Without a U, r²SCAN can turn an insulating oxide or halide with moments into a metal.", "The ground state's values with spin–orbit coupling are our DFT code's without it, plus the changes that VASP finds in r²SCAN, since our DFT code can't add it with our PAW files that hold 4f electrons in the core.", "The magnetic orders were compared without spin–orbit coupling, which is strong on Ir, and can change which is lowest.", "r²SCAN can give a metal moments that are too large, or that the real one lacks, and can choose the wrong order."], "caution": "The crystal's structure or ground state is in some doubt; see the notes after the results.", "structure": {"cell": {"a": 8.52}, "sites": [["Ba", "8c", 0.25, 0.25, 0.25], ["Nd", "4a", 0, 0, 0], ["Ir", "4b", 0.5, 0.5, 0.5], ["O", "24e", 0.2701, 0, 0]], "relaxed_in": "r²SCAN", "starting_structure": "a calculated one from the Materials Project"}, "values": {"mean_charges_e": {"Ba": 1.59, "Nd": 2.12, "Ir": 2.08, "O": -1.23}, "mean_basin_volumes_Å3": {"Ba": 23.6, "Nd": 15.4, "Ir": 10.9, "O": 13.5}}, "ground_state": {"method": "r²SCAN", "program": "our DFT code", "energy_above_hull_meV_per_atom": 0, "magnetic_order_without_4f_moments": "ferromagnetic"}, "notes_on_the_results": {"notes": ["The remaining notes are on the crystal's structure and ground state.", "The Ir ions lie on a symmetry axis and, by a rough count from the net moment, may have their d level partly filled. Uniform strains that split it led to no clearly lower state, but no run started from a Jahn–Teller distortion that alternates from ion to ion. So r²SCAN could have missed a gap that needs such a distortion, or an order of the orbitals or charges.", "By the formula's charges, its Ir has four 5d electrons, and in an octahedron spin–orbit coupling usually leaves such an ion with no moment (J = 0). So the real crystal may well have no moments on Ir, and no order of them. In our tests K₂OsBr₆ and Ba₂YIrO₆ kept their moments even with the coupling, though both are really non-magnetic (Warzanowski et al., doi:10.1103/PhysRevB.108.125120, 2023; and Hammerath et al., arXiv:1707.06027, 2017)."]}, "run_times": {"this_property": ["Our DFT code, r²SCAN single point with Bader charges (10 atoms, 8×8×8 k-mesh, spin-polarised): 19 s on 4 vCPUs (AMD EPYC)."]}}